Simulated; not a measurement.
{"formula": "Ni4O(PO4)2", "space_group": "P2_1/c", "property": "band gap", "method": {"name": "HSE06, without phonons or spin–orbit coupling", "program": "dft", "known_error": "In our tests on 44 magnetic insulators of 3d metals, HSE06 missed the measured gap, mostly an edge of absorption, by 0.7 eV on average, and was usually too wide."}, "notes": ["The least direct gap is taken within one spin.", "HSE06's band edges were sought on its k-mesh, at points where the ground state's bands lie at or near their edges, and where its own levels pointed to a narrower gap. So a place that symmetry doesn't fix is usually taken from those bands, and is only rough.", "Excitations within a partly filled d shell can absorb light far below this gap.", "Coordinates of k are in the reciprocal axes of the conventional cell.", "The remaining notes are on the crystal's structure and ground state.", "r²SCAN+U can choose the wrong magnetic order, or give one to a crystal that really has none."], "caution": "The crystal's structure or ground state is in some doubt; see the notes after the results.", "structure": {"cell": {"a": 6.451, "b": 11.007, "c": 9.197, "beta": 106.3}, "sites": [["Ni", "4e", 0.0476, 0.1331, 0.3174], ["Ni", "4e", 0.2692, 0.1209, 0.7518], ["Ni", "4e", 0.3182, 0.6001, 0.4614], ["Ni", "4e", 0.4368, 0.5903, 0.115], ["P", "4e", 0.2081, 0.1711, 0.0776], ["P", "4e", 0.2565, 0.6315, 0.8148], ["O", "4e", 0.0065, 0.103, 0.086], ["O", "4e", 0.0304, 0.6759, 0.7323], ["O", "4e", 0.1694, 0.1962, 0.526], ["O", "4e", 0.2432, 0.5597, 0.234], ["O", "4e", 0.2576, 0.5096, 0.9034], ["O", "4e", 0.3382, 0.1895, 0.248], ["O", "4e", 0.3384, 0.0951, 0.9902], ["O", "4e", 0.3643, 0.718, 0.9472], ["O", "4e", 0.3931, 0.6111, 0.7038]], "relaxed_in": "r²SCAN+U (U = 2.4 eV on Ni)", "starting_structure": "a calculated one from the Materials Project"}, "values": {"band_gap_eV": 4.36, "gap_type": "indirect, but nearly direct", "valence_top_at": "Γ", "conduction_bottom_at": "near k = (0.37, 0, −0.3)", "least_direct_gap_eV": 4.37, "least_direct_gap_at": "Γ", "sizes_of_the_largest_moments_within_atomic_spheres_μB": {"Ni": 1.73}}, "ground_state": {"method": "r²SCAN+U", "program": "dft", "energy_above_hull_meV_per_atom": 38, "band_gap_eV": 3.15, "magnetic_order": "ferrimagnetic", "kind_of_order_is_decided_in_this_method": false}, "notes_on_the_results": {"notes": ["Both edges belong to the majority spin.", "The remaining notes are on the crystal's structure and ground state.", "The magnetic order is undecided, since the lowest states are too close to rank with confidence.", "The gap depends on the order: in r²SCAN+U and on the same k-points, another state, with opposed spins and no net moment, has a gap that is 0.12 eV wider."]}, "run_times": {"this_property": ["HSE06 single point with band energies (60 atoms, 12 k-points, bands at 7 k-points, spin-polarised): 2.4 min on 32 vCPUs (Intel Xeon)."]}}